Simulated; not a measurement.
{"material": "amorphous B₅₃Mg₃₁Si₁₆ oxynitride with 17% N", "family": "silicate glasses and oxynitrides", "design": {"base": "B", "second": "Mg", "second_percent": 31, "third": "Si", "third_percent": 16, "fourth": null, "fourth_percent": 0, "nitrogen": 17}, "nominal_atomic_percent": {"B": 22.91, "Mg": 13.4, "N": 9.65, "O": 47.12, "Si": 6.92}, "method": "One cell of this glass, which learned potentials quenched from the melt and DFT then relaxed. One cell's values scatter about the glass's. Springs kept the hot anions from pairing. So fast a quench leaves more disorder than a real glass has, and the composition may really crystallise or unmix. VASP then calculated the cells in r²SCAN+rVV10 at one k-point, without spin. A cell counts as relaxed if no force is over 0.15 eV/Å. A learned potential proposes how the ions follow a strain or a field, and directions in which it slides are pinned. That can leave one cell's modulus a fifth too high. The moduli are Voigt's averages, an upper bound. Neighbours are counted within 1.32 times the cation's usual distance to its three nearest anions, and their means are over the cations. The mean bond length averages each kind of bond's median. The formation energy is from the elements' crystals and molecules, whose runs had their own cutoff and k-meshes, with no correction. The electrons' responses are plain r²SCAN's. The spectrum is of independent electrons on a finer mesh, with the empty bands raised by HSE06's shift. Tauc's line is fitted where α is 30,000 to 200,000 per cm, and no gap is given where it ends well below the cells' lowest transitions. The index is at 633 nm, from ε∞ in a finite field, with that spectrum's dispersion.", "check_against_measurements": {"summary": "Against measurements on dense films and bulk glasses of oxides and oxynitrides, this method's mean error, and its root-mean-square error in a change, were: density 1% low and 5% (45 cases); Young's modulus 18% low and 21% (29 cases); index 1% high and 3% (34 cases); dielectric constant κ 3% low and 37% (76 cases); Tauc gap 13% low and 23% (31 cases, and 1 with no value). Over amorphous materials of all sorts, they were 1% high and 2% for 50 bond lengths, and 1% high and 13% for 53 coordination numbers. No formation energy or thermal conductivity was compared.", "properties": {"density": {"bar": "met", "least_change_taken_as_resolved": "12%"}, "Young's modulus": {"bar": "missed, with an error in a change of 21% (23% among films), against a bar of 11% and 64% for predicting no change", "least_change_taken_as_resolved": "26%"}, "refractive index": {"bar": "missed, with an error in a change of 4.1% among films, against a bar of 3.5% and 19% for predicting no change", "least_change_taken_as_resolved": "7%"}, "dielectric constant κ": {"bar": "missed, with an error in a change of 37% (45% among films), against a bar of 15% and 90% for predicting no change", "least_change_taken_as_resolved": "57%"}, "Tauc gap": {"bar": "missed, with an error in a change of 23%, against a bar of 9% and 39% for predicting no change", "least_change_taken_as_resolved": "26%"}, "mean bond length": {"bar": "missed, with an error in a change of 2.7% among films, against a bar of 2% and 22% for predicting no change", "least_change_taken_as_resolved": "4%"}, "mean coordination number": {"bar": "missed, with an error in a change of 13% (15% among films), against a bar of 10% and 69% for predicting no change", "least_change_taken_as_resolved": "17%"}}}, "atoms_in_the_cell": {"B": 24, "Mg": 14, "N": 10, "O": 49, "Si": 7}, "density_g_per_cm3": 2.374, "youngs_modulus_gpa": 76.178, "mean_coordination": 3.822, "mean_bond_length_angstrom": 1.703, "formation_energy_ev_per_atom": -2.409, "static_dielectric_constant": 5.847, "refractive_index": 1.606, "tauc_gap_ev": 5.569, "bulk_modulus_gpa": 63.706, "shear_modulus_gpa": 29.283, "electronic_dielectric_constant": 2.538, "hse06_gap_between_levels_at_gamma_ev": 4.216, "failures": [], "structure_from_the_learned_potential": {"cubic_cell_side_angstrom": 10.657, "positions_angstrom": {"B": [[5.575, 1.245, 1.42], [8.891, 1.846, 6.415], [7.539, 8.142, 4.006], [2.02, 9.85, 2.291], [1.753, 0.991, 4.235], [3.22, 7.596, 2.276], [0.03, 4.861, 9.824], [4.372, 3.356, 1.566], [7.826, 2.139, 0.475], [8.057, 6.549, 5.64], [10.617, 9.16, 8.628], [6.861, 7.057, 9.739], [4.096, 0.265, 8.047], [2.525, 5.324, 9.443], [6.776, 4.535, 6.518], [7.986, 3.307, 4.608], [10.172, 9.696, 1.975], [1.339, 7.083, 8.271], [9.648, 8.301, 5.033], [2.945, 1.88, 6.633], [4.298, 9.721, 1.434], [8.143, 8.96, 8.796], [8.776, 5.82, 0.216], [5.916, 3.053, 10.241]], "Mg": [[5.932, 2.18, 7.541], [10.296, 1.59, 1.918], [0.876, 4.05, 7.641], [0.689, 6.02, 5.357], [5.278, 8.522, 7.246], [1.749, 0.053, 10.297], [2.409, 8.801, 4.839], [9.233, 6.231, 8.031], [6.856, 4.117, 2.044], [9.855, 4.781, 2.376], [9.133, 1.032, 9.107], [3.231, 2.276, 9.174], [6.075, 9.816, 9.968], [7.331, 10.485, 2.179]], "N": [[4.543, 6.685, 7.297], [2.038, 8.332, 2.612], [5.498, 10.451, 1.177], [1.44, 4.49, 9.927], [2.116, 1.658, 5.438], [0.3, 8.505, 4.654], [5.895, 4.245, 7.526], [4.167, 1.209, 6.97], [6.947, 1.766, 1.56], [4.384, 8.311, 1.777]], "O": [[0.632, 6.209, 7.484], [2.412, 6.829, 5.412], [8.626, 2.178, 5.083], [8.342, 3.868, 3.442], [8.037, 1.643, 7.422], [0.204, 6.147, 3.358], [3.287, 6.257, 2.568], [10.277, 1.75, 6.613], [0.493, 1.609, 3.87], [7.938, 10.124, 9.405], [7.248, 6.947, 4.622], [9.941, 4.452, 8.775], [1.085, 8.441, 8.319], [0.441, 4.006, 5.608], [9.299, 7.136, 5.817], [2.347, 2.798, 7.494], [6.654, 7.927, 0.304], [7.314, 2.977, 10.129], [0.756, 10.319, 1.666], [6.923, 8.545, 2.85], [10.175, 5.686, 0.144], [5.427, 3.854, 0.591], [2.268, 10.541, 3.629], [3.085, 0.251, 8.961], [5.812, 6.193, 9.558], [9.202, 10.552, 2.216], [3.069, 3.835, 1.286], [6.944, 3.769, 5.39], [4.858, 3.96, 2.855], [9.131, 1.792, 0.288], [7.766, 5.639, 6.6], [8.23, 5.362, 1.323], [7.046, 8.092, 8.596], [9.381, 8.491, 8.345], [3.714, 4.748, 9.123], [4.436, 1.932, 1.646], [8.199, 6.433, 9.79], [2.283, 6.653, 9.155], [4.331, 8.452, 5.428], [1.778, 1.95, 10.594], [5.891, 6.175, 2.349], [8.506, 8.953, 4.534], [5.187, 2.256, 9.459], [0.411, 3.418, 1.654], [5.187, 10.079, 8.291], [4.721, 5.784, 4.732], [0.031, 10.363, 9.201], [10.08, 8.328, 2.029], [3.014, 10.231, 1.328]], "Si": [[0.496, 7.714, 3.129], [0.564, 2.409, 5.398], [5.025, 5.467, 8.314], [5.961, 7.673, 1.754], [3.989, 6.852, 5.747], [1.676, 3.384, 0.643], [4.598, 5.512, 3.168]]}}, "structure_relaxed_by_dft": {"cubic_cell_side_angstrom": 10.636, "positions_angstrom": {"B": [[5.561, 1.252, 1.411], [8.861, 1.813, 6.391], [7.528, 8.134, 4.016], [2.006, 9.83, 2.27], [1.758, 0.99, 4.214], [3.209, 7.582, 2.277], [0.03, 4.86, 9.816], [4.36, 3.348, 1.561], [7.826, 2.133, 0.479], [8.058, 6.523, 5.638], [10.608, 9.149, 8.605], [6.842, 7.041, 9.72], [4.086, 0.261, 8.007], [2.524, 5.309, 9.441], [6.768, 4.515, 6.518], [7.973, 3.288, 4.589], [10.13, 9.686, 1.97], [1.355, 7.072, 8.251], [9.63, 8.31, 5.046], [2.94, 1.882, 6.605], [4.283, 9.705, 1.422], [8.126, 8.943, 8.776], [8.762, 5.82, 0.215], [5.913, 3.035, 10.21]], "Mg": [[5.928, 2.155, 7.535], [10.273, 1.585, 1.933], [0.869, 4.044, 7.628], [0.693, 5.992, 5.351], [5.301, 8.498, 7.218], [1.75, 0.055, 10.268], [2.407, 8.797, 4.831], [9.229, 6.225, 8.015], [6.838, 4.12, 2.035], [9.836, 4.777, 2.386], [9.115, 1.044, 9.094], [3.229, 2.273, 9.152], [6.059, 9.827, 9.938], [7.303, 10.477, 2.199]], "N": [[4.535, 6.67, 7.289], [2.02, 8.315, 2.589], [5.489, 10.433, 1.172], [1.437, 4.482, 9.919], [2.113, 1.669, 5.412], [0.289, 8.519, 4.634], [5.882, 4.225, 7.519], [4.159, 1.211, 6.939], [6.932, 1.771, 1.557], [4.376, 8.301, 1.792]], "O": [[0.648, 6.185, 7.469], [2.402, 6.826, 5.403], [8.607, 2.149, 5.057], [8.332, 3.848, 3.421], [8.002, 1.607, 7.396], [0.184, 6.142, 3.371], [3.278, 6.24, 2.566], [10.249, 1.727, 6.598], [0.482, 1.603, 3.853], [7.926, 10.11, 9.385], [7.257, 6.921, 4.612], [9.915, 4.444, 8.766], [1.097, 8.434, 8.285], [0.414, 3.997, 5.604], [9.296, 7.121, 5.823], [2.331, 2.789, 7.479], [6.646, 7.918, 0.305], [7.312, 2.948, 10.086], [0.739, 10.306, 1.652], [6.913, 8.535, 2.854], [10.165, 5.708, 0.146], [5.424, 3.841, 0.582], [2.275, 10.523, 3.606], [3.077, 0.245, 8.928], [5.793, 6.175, 9.556], [9.166, 10.545, 2.236], [3.065, 3.844, 1.279], [6.947, 3.763, 5.38], [4.855, 3.945, 2.855], [9.136, 1.788, 0.298], [7.766, 5.615, 6.604], [8.214, 5.344, 1.317], [7.026, 8.075, 8.563], [9.371, 8.467, 8.338], [3.708, 4.722, 9.11], [4.413, 1.928, 1.642], [8.182, 6.423, 9.762], [2.279, 6.642, 9.158], [4.33, 8.441, 5.414], [1.783, 1.948, 10.568], [5.882, 6.161, 2.344], [8.466, 8.961, 4.578], [5.177, 2.221, 9.441], [0.408, 3.414, 1.662], [5.19, 10.064, 8.251], [4.713, 5.77, 4.73], [0.033, 10.355, 9.177], [10.039, 8.313, 2.022], [2.997, 10.206, 1.294]], "Si": [[0.482, 7.709, 3.128], [0.553, 2.4, 5.38], [5.015, 5.448, 8.304], [5.952, 7.665, 1.755], [3.978, 6.841, 5.744], [1.671, 3.377, 0.648], [4.589, 5.498, 3.168]]}}, "run_times": ["melt and quench on the learned potential PET-MAD-S 1.6 (with VASP's single points, to correct its pressure), 6 runs (100 to 104 atoms): 6,019 to 6,120 s each on 4 vCPUs (AMD EPYC).", "r²SCAN+rVV10 relaxation in VASP, 6 runs (100 to 104 atoms): 202 to 439 s each on 16 vCPUs (AMD EPYC, Intel Xeon).", "r²SCAN response to a field in VASP, 4 runs (100 to 104 atoms): 467 to 1,201 s each on 16 vCPUs (AMD EPYC, Intel Xeon).", "r²SCAN+rVV10 force constants in VASP, 4 runs (100 to 104 atoms): 409 to 712 s each on 16 vCPUs (AMD EPYC, Intel Xeon).", "r²SCAN+rVV10 elastic constants in VASP, 5 runs (100 to 104 atoms): 511 to 758 s each on 16 vCPUs (AMD EPYC, Intel Xeon).", "HSE06 levels in VASP, 4 runs (100 to 104 atoms): 110 to 130 s each on 16 vCPUs (AMD EPYC).", "r²SCAN optical spectrum in VASP, 4 runs (100 to 104 atoms): 399 to 550 s each on 16 vCPUs (AMD EPYC, Intel Xeon).", "r²SCAN+rVV10 elastic constants in VASP, with no result: 673 s on 16 vCPUs (Intel Xeon)."]}